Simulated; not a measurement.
{"formula": "NiAl6Si2", "space_group": "P-62m", "property": "relaxed structure and formation energy", "method": {"name": "r²SCAN", "program": "dft", "known_error": "On alloys and other crystals with few anions or none in our tests, it missed measured formation enthalpies by 0.05 eV per atom and volumes by 1.5% on average. Its competing phases and elements may have used any of our builds. Put on one zero, their energies agreed within 0.13 meV per atom in nine of ten, but about one magnetic run in fifty ended in another state."}, "notes": ["A learned potential took the relaxation's first steps, and DFT finished it. No distortion of lower symmetry was looked for, except any that an order of spins or orbitals brings, so the crystal may be unstable against one.", "The hull is built from a list of measured and predicted phases of these elements, in the same method. Most of those were relaxed by a learned potential and then loosely by DFT, which in a few left the potential's cell as it was.", "In our tests the cohesive energies of 22 transition metals missed by 0.4 eV per atom on average, and a compound carries its elements' errors in proportion.", "The states at the Fermi level are averaged over about 0.1 eV.", "A label such as Al1 counts that element's sites, in the structure's order.", "The formation energy is relative to ferromagnetic fcc Ni, fcc Al and diamond Si.", "Our list of phases has no other structure of this formula, so none was compared."], "structure": {"cell": {"a": 6.521, "c": 3.715}, "sites": [["Ni", "1a", 0, 0, 0], ["Al", "3f", 0.3807, 0, 0], ["Al", "3g", 0.7544, 0, 0.5], ["Si", "2d", "1/3", "2/3", 0.5]], "relaxed_in": "r²SCAN", "before_relaxation": {"source": "a calculated one from the Alexandria database", "space_group": "P-62m", "cell": {"a": 6.587, "c": 3.718}, "sites": [["Ni", "1a", 0, 0, 0], ["Al", "3f", 0.3839, 0, 0], ["Al", "3g", 0.7517, 0, 0.5], ["Si", "2d", "1/3", "2/3", 0.5]]}}, "values": {"formation_energy_eV_per_atom": -0.107, "energy_above_hull_meV_per_atom": 77, "cohesive_energy_eV_per_atom": 4.06, "band_gap_eV": 0.0, "states_at_fermi_level_per_eV_per_atom": 0.33, "unenhanced_sommerfeld_coefficient_mJ_per_K2_per_mol_of_atoms": 0.77, "density_g_per_cm3": 3.36, "volume_Å3_per_atom": 15.2, "magnetic_order": "none", "dimensions_of_bonding": 3, "is_polar": false, "nearest_neighbours_Å": {"Ni–Al": 2.45, "Al–Si": 2.51}, "neighbours": {"Ni": "9 Al (6 at 2.45 and 3 at 2.48 Å) [tricapped trigonal prism]", "Al1": "1 Ni at 2.48 Å, 4 Si at 2.76 Å and 6 Al (4 at 2.86 and 2 at 3.06 Å)", "Al2": "2 Ni at 2.45 Å, 2 Si at 2.51 Å and 8 Al (2 at 2.77, 4 at 2.86 and 2 at 3.06 Å)", "Si": "9 Al (3 at 2.51 and 6 at 2.76 Å)"}, "shortest_distances_of_other_pairs_Å": {"Ni–Ni": 3.72, "Si–Si": 3.72}, "lowest_mixture_of_other_formulas": [{"formula": "NiAl3", "space_group": "Pnma", "share_of_atoms": 0.444, "formation_energy_eV_per_atom": -0.412, "structure_is_from": "the Materials Project"}, {"formula": "Al", "share_of_atoms": 0.333}, {"formula": "Si", "share_of_atoms": 0.222}], "energy_above_that_mixture_meV_per_atom": 77}, "notes_on_the_results": {"notes": ["The relaxed crystal is itself among the listed phases, one from Alexandria.", "No moments survive from a start with parallel spins."]}, "run_times": {"relaxation_and_ground_state": ["The learned potential PET-OMat, first guess at the structure, which DFT may not use (9 atoms): 7 s on 4 vCPUs (Intel Xeon).", "r²SCAN single point, 4 runs (9 atoms): from 6 s (360 k-points, light settings) to 12 s (360 k-points, spin-polarised, light settings) on 4 vCPUs (AMD EPYC), summing to 38 s.", "r²SCAN relaxation (9 atoms, 360 k-points, 6 steps): 17 s on 4 vCPUs (AMD EPYC).", "r²SCAN relaxation (9 atoms, 832 k-points, 6 steps): 8 s on 16 vCPUs (AMD EPYC).", "r²SCAN single point with band energies (9 atoms, 396 k-points, bands at 148 k-points): 16 s on 4 vCPUs (AMD EPYC).", "Together these used 7.3 vCPU-minutes."]}}